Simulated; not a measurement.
{"series": "Core levels after adsorption of the compounds MMe3 on bare GaN(10-10)", "what_changes": "the central atom M", "about": "These values are gathered from the members' own records, and the series may have further members that aren't given here. A pair of members is compared in the methods that have both. The methods disagree on it if two put it in opposite orders, each by more than any stated margin, and it's otherwise too close to tell if one is within that margin. Signs are counted likewise. A percentage is null where the mean size is within the margin. Agreement between methods doesn't show that they're right.", "quantities": [{"quantity": "shift of the named atom's line from the free molecule's, in eV", "methods_and_checks": ["Plane-wave PAW DFT in VASP 6.6.1, as the difference of total energies with and without a core hole, corrected on a surface for the hole's periodic images. Each functional takes the same structure, which r²SCAN+rVV10 in our DFT code relaxed, mostly from a learned potential's proposal. Each element's binding energies are tied to one measured line, so the functionals' agreement on their size shows little, and it's their changes between members that test them. The runs have a frozen core, and on our test molecules r²SCAN's 2p shifts of Al, Si, P and S were on average 6 to 7% larger than all-electron PySCF's, by up to 0.6 eV, and some metals' were off by as large a share or more. A small shift whose initial- and final-state parts nearly cancel can be off by a larger one. A member with unlike atoms of an element gives the sort that its note names. Unless the quantity names an element, that atom can be of another element from one member to the next, as the one that binds comes first. Outside metals each face has its own zero, its vacuum level, so a change of binding energy between faces includes that of their potentials, and spectra wouldn't show it as it stands. Members can differ in their site and coverage, and their own records have the known errors."], "members": [{"member": "AlMe3", "note": "2p3/2 of Al in AlMe3, bonded to 2 C, and to N of the surface; counted from free AlMe3's Al bonded to 3 C; its own record has a doubt; its sort is unchecked against measurements", "r²SCAN": -0.8, "HSE06": -0.81, "PBEsol": -0.86}, {"member": "GaMe3", "note": "2p3/2 of Ga in GaMe3, bonded to 3 C, and to N of the surface; counted from free GaMe3's Ga bonded to 3 C; its sort is unchecked against measurements", "r²SCAN": -2.26, "HSE06": -2.31, "PBEsol": -2.26}, {"member": "InMe3", "note": "3d5/2 of In in InMe3, bonded to 3 C, and to N of the surface; counted from free InMe3's In bonded to 3 C; its sort is unchecked against measurements", "r²SCAN": -1.84, "HSE06": -1.89, "PBEsol": -1.84}], "agreement": {"margin": 0.1, "all methods": {"on_each_member's_sign": {"agree": 3, "disagree": 0}, "on_each_pair's_order": {"agree": 3, "disagree": 0}}, "HSE06 against r²SCAN": {"on_each_member's_sign": {"agree": 3, "disagree": 0}, "on_each_pair's_order": {"agree": 3, "disagree": 0}, "mean_difference": -0.0367, "mean_absolute_difference_as_percent_of_the_mean_size": 2.2, "mean_absolute_difference_in_changes_between_members_as_percent_of_their_mean_size": 2.7}, "PBEsol against r²SCAN": {"on_each_member's_sign": {"agree": 3, "disagree": 0}, "on_each_pair's_order": {"agree": 3, "disagree": 0}, "mean_difference": -0.02, "mean_absolute_difference_as_percent_of_the_mean_size": 1.2, "mean_absolute_difference_in_changes_between_members_as_percent_of_their_mean_size": 4.1}}}, {"quantity": "C 1s binding energy from the clean face's vacuum level, in eV", "methods_and_checks": ["Plane-wave PAW DFT in VASP 6.6.1, as the difference of total energies with and without a core hole, corrected on a surface for the hole's periodic images. Each functional takes the same structure, which r²SCAN+rVV10 in our DFT code relaxed, mostly from a learned potential's proposal. Each element's binding energies are tied to one measured line, so the functionals' agreement on their size shows little, and it's their changes between members that test them. The runs have a frozen core, and on our test molecules r²SCAN's 2p shifts of Al, Si, P and S were on average 6 to 7% larger than all-electron PySCF's, by up to 0.6 eV, and some metals' were off by as large a share or more. A small shift whose initial- and final-state parts nearly cancel can be off by a larger one. A member with unlike atoms of an element gives the sort that its note names. Unless the quantity names an element, that atom can be of another element from one member to the next, as the one that binds comes first. Outside metals each face has its own zero, its vacuum level, so a change of binding energy between faces includes that of their potentials, and spectra wouldn't show it as it stands. Members can differ in their site and coverage, and their own records have the known errors."], "members": [{"member": "AlMe3", "note": "1s of C in AlMe3, bonded to 3 H, and to Ga of the surface; its own record has a doubt; its sort is unchecked against measurements", "r²SCAN": 289.26, "HSE06": 289.24, "PBEsol": 289.32}, {"member": "GaMe3", "note": "1s of C in GaMe3, bonded to 3 H and Ga; its sort is unchecked against measurements", "r²SCAN": 287.98, "HSE06": 287.98, "PBEsol": 288.06}, {"member": "InMe3", "note": "1s of C in InMe3, bonded to 3 H and In; the mean of 1 at 288.25 and 2 at 288.16 in r²SCAN; its sort is unchecked against measurements", "r²SCAN": 288.19, "HSE06": 288.2, "PBEsol": 288.29}], "agreement": {"margin": 0.1, "all methods": {"on_each_member's_sign": {"agree": 3, "disagree": 0}, "on_each_pair's_order": {"agree": 3, "disagree": 0}}, "HSE06 against r²SCAN": {"on_each_member's_sign": {"agree": 3, "disagree": 0}, "on_each_pair's_order": {"agree": 3, "disagree": 0}, "mean_difference": -0.00333, "mean_absolute_difference_as_percent_of_the_mean_size": 0.0, "mean_absolute_difference_in_changes_between_members_as_percent_of_their_mean_size": 2.3}, "PBEsol against r²SCAN": {"on_each_member's_sign": {"agree": 3, "disagree": 0}, "on_each_pair's_order": {"agree": 3, "disagree": 0}, "mean_difference": 0.08, "mean_absolute_difference_as_percent_of_the_mean_size": 0.0, "mean_absolute_difference_in_changes_between_members_as_percent_of_their_mean_size": 3.1}}}, {"quantity": "shift from the substrate's own line, of a surface atom that the species has changed, in eV", "methods_and_checks": ["Plane-wave PAW DFT in VASP 6.6.1, as the difference of total energies with and without a core hole, corrected on a surface for the hole's periodic images. Each functional takes the same structure, which r²SCAN+rVV10 in our DFT code relaxed, mostly from a learned potential's proposal. Each element's binding energies are tied to one measured line, so the functionals' agreement on their size shows little, and it's their changes between members that test them. The runs have a frozen core, and on our test molecules r²SCAN's 2p shifts of Al, Si, P and S were on average 6 to 7% larger than all-electron PySCF's, by up to 0.6 eV, and some metals' were off by as large a share or more. A small shift whose initial- and final-state parts nearly cancel can be off by a larger one. A member with unlike atoms of an element gives the sort that its note names. Unless the quantity names an element, that atom can be of another element from one member to the next, as the one that binds comes first. Outside metals each face has its own zero, its vacuum level, so a change of binding energy between faces includes that of their potentials, and spectra wouldn't show it as it stands. Members can differ in their site and coverage, and their own records have the known errors."], "members": [{"member": "AlMe3", "note": "2p3/2 of surface Ga bonded to 3 N, and to C of the species; its own record has a doubt; its sort is unchecked against measurements", "r²SCAN": -0.23, "HSE06": -0.23, "PBEsol": -0.22}, {"member": "GaMe3", "note": "1s of surface N bonded to 3 Ga, and to Ga of the species; its sort is unchecked against measurements", "r²SCAN": -0.17, "HSE06": -0.16, "PBEsol": -0.18}, {"member": "InMe3", "note": "1s of surface N bonded to 3 Ga, and to In of the species; its sort is unchecked against measurements", "r²SCAN": -0.19, "HSE06": -0.16, "PBEsol": -0.19}], "agreement": {"margin": 0.1, "all methods": {"on_each_member's_sign": {"agree": 3, "disagree": 0}, "on_each_pair's_order": {"agree": 0, "disagree": 0, "too_close_to_tell": 3}}, "HSE06 against r²SCAN": {"on_each_member's_sign": {"agree": 3, "disagree": 0}, "on_each_pair's_order": {"agree": 0, "disagree": 0, "too_close_to_tell": 3}, "mean_difference": 0.0133, "mean_absolute_difference_as_percent_of_the_mean_size": 6.8, "mean_absolute_difference_in_changes_between_members_as_percent_of_their_mean_size": null}, "PBEsol against r²SCAN": {"on_each_member's_sign": {"agree": 3, "disagree": 0}, "on_each_pair's_order": {"agree": 0, "disagree": 0, "too_close_to_tell": 3}, "mean_difference": 0.0, "mean_absolute_difference_as_percent_of_the_mean_size": 3.4, "mean_absolute_difference_in_changes_between_members_as_percent_of_their_mean_size": null}}}]}